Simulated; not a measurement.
{"formula": "MgCd4S5", "space_group": "I-4", "property": "effective masses", "method": {"name": "r²SCAN+rVV10 without spin–orbit coupling or phonons, as the bare bands' conductivity masses, averaged over each edge's carriers at 300 K", "program": "The DFT code and BoltzTraP2 26.3.1", "known_error": "In our tests against HSE06 with spin–orbit coupling, r²SCAN's mean masses were 8% off for the electrons of 12 semiconductors and 13% off for the holes of nine, which were mostly too light."}, "notes": ["A carrier's mass is the harmonic mean over directions.", "The distance to the next band is the least at one k-point, among the states within 0.1 eV of the edge.", "Spin–orbit coupling splits a degenerate valence top, and can make the holes' density-of-states mass lighter.", "The remaining notes are on the crystal's structure and ground state.", "The gap in r²SCAN+rVV10 is typically 20 to 30% too narrow, by our tests."], "structure": {"cell": {"a": 9.181, "c": 5.81}, "sites": [["Mg", "2a", 0, 0, 0], ["Cd", "8g", 0.1005, 0.2981, 0.5008], ["S", "2c", 0, 0.5, 0.25], ["S", "8g", 0.0966, 0.8053, 0.7585]], "relaxed_in": "r²SCAN+rVV10", "starting_structure": "a calculated one, made by putting other elements into a structure from the Materials Project or the Crystallography Open Database and relaxing it with the learned potential PET-OMat"}, "values": {"electron_mass_mₑ": 0.2, "electron_masses_by_direction_mₑ": {"in the ab plane": 0.2, "along c": 0.2}, "electron_density_of_states_mass_mₑ": 0.19, "effective_density_of_conduction_states_at_300_K_per_cm3": 2.1e+18, "conduction_bottom_at": "Γ", "distance_to_the_next_conduction_band_eV": 3.23, "hole_mass_mₑ": 1.0, "hole_masses_by_direction_mₑ": {"in the ab plane": 1.0, "along c": 1.0}, "hole_density_of_states_mass_mₑ": 2.6, "effective_density_of_valence_states_at_300_K_per_cm3": 1e+20, "valence_top_at": "Γ", "distance_to_the_next_valence_band_eV": 0.0}, "ground_state": {"method": "r²SCAN+rVV10", "program": "dft", "energy_above_hull_meV_per_atom": 14, "magnetic_order": "none"}, "notes_on_the_results": {"notes": ["Two bands meet at the valence top."]}, "run_times": {"this_property": ["r²SCAN+rVV10 single point with band energies (10 atoms, 45 k-points, bands at 42 k-points): 14 s on 4 vCPUs (AMD EPYC).", "r²SCAN+rVV10 single point with band energies, 5 runs (10 atoms, 45 k-points): from 9 s (bands at 147 k-points) to 17 s (bands at 320 k-points) on 16 vCPUs (AMD EPYC), summing to 67 s.", "BoltzTraP2, band interpolation and Boltzmann transport (10 atoms, 4 bands, 660 irreducible k-points): 21 s on 4 vCPUs (AMD EPYC).", "Together these used 20 vCPU-minutes."]}}